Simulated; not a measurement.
{"formula": "SrAl2O4", "space_group": "P6_3", "property": "point defect", "of": {"defect": "O vacancy", "site": ["O", "6c", 0.0948, 0.3677, 0.5079]}, "method": {"name": "r²SCAN supercell at one k-point, searched from several starting structures in PBEsol, corrected for its size, and set against HSE06's band edges", "program": "VASP 6.6.1, with our DFT code for the band edges and the permittivity, and pydefect 0.10.1 for the correction", "known_error": "Seven anion vacancies' levels were 0.6 eV from measured ones on average; formation energies were 0.5 eV off for Schottky and Frenkel pairs, nearly all in halides, and a like calculation of neutral oxygen vacancies was 0.8 eV off."}, "notes": ["The remaining notes are on the crystal's structure and ground state.", "A real form can lie above another if it is made at high pressure or temperature. DFT can also misrank two forms, as r²SCAN puts rutile above anatase, and hcp Co above bcc.", "The gap in r²SCAN is typically 20 to 30% too narrow, by our tests."], "caution": "Some of these results are doubtful; see the notes after them.", "structure": {"cell": {"a": 8.905, "c": 8.401}, "sites": [["Sr", "2a", 0, 0, 0], ["Sr", "2b", "1/3", "2/3", 0.0163], ["Sr", "2b", "1/3", "2/3", 0.478], ["Al", "6c", 0.016, 0.3391, 0.3122], ["Al", "6c", 0.0201, 0.3364, 0.7045], ["O", "6c", 0.0935, 0.5514, 0.2397], ["O", "6c", 0.0948, 0.3677, 0.5079], ["O", "6c", 0.1113, 0.231, 0.2202], ["O", "6c", 0.2081, 0.418, 0.8214]], "relaxed_in": "r²SCAN", "starting_structure": "a calculated one from the Materials Project"}, "values": {"host_band_gap_eV": 5.83, "stable_charges": [2, 0], "further_charges_may_be_stable": true, "transition_levels": [{"charges": "+2/0", "above_valence_band_eV": 3.56, "below_conduction_band_eV": 2.27}], "formation_energy_with_fermi_level_at_valence_band_top_eV": {"+2": -6.3, "+1": -2.56, "0": 0.82}, "formation_energy_with_fermi_level_in_mid_gap_eV": -0.47, "growth_for_these_energies": {"favours_the_defect": "most", "chemical_potentials_from_elements_at_0_K_eV": {"O": -5.54}, "in_equilibrium_with": ["solid Sr₃Al₄O₉ (structure by analogy)", "solid Sr₂Al₆O₁₁ from the Materials Project", "solid SrAl₄ from the Materials Project"]}, "opposite_growth": {"chemical_potentials_from_elements_at_0_K_eV": {"O": -1.1}, "in_equilibrium_with": ["O₂ gas at 1000 K and 1 bar"], "adds_to_formation_energy_eV": 4.44}, "capture_of_a_carrier": {"charge_before": 0, "captures": "hole", "zero_phonon_line_eV": 3.38, "relaxation_energy_eV": 1.51, "mean_phonon_energy_meV": 66, "huang_rhys_factor": 23.0, "classical_barrier_to_nonradiative_capture_eV": 0.58, "emission_peak_if_radiative_eV": 1.88, "emission_width_at_300_K_eV": 0.8}}, "ground_state": {"method": "r²SCAN", "program": "our DFT code", "energy_above_hull_meV_per_atom": 7, "magnetic_order": "none"}, "notes_on_the_results": {"notes": ["Charges from +2 to 0 were calculated, in a supercell of 126 atoms whose images lie 12.2 Å apart. There, at one mean-value k-point, away from Γ, VASP relaxed nine defect structures with PBEsol, and then, with r²SCAN, the best at each charge that the defect held. A relaxation stops, often at its first step in the second functional, once it is predicted to gain under 4 meV more in the first or 8 meV in the second, and that gain is counted. One that runs out of steps may have up to 50 meV left. The size correction (after Kumagai and Oba) uses a static permittivity of 10.0 to 10.1 by axis. Of three sites it is on the one that is lowest at a charge of +2, by 0.39 and 0.92 eV in PBEsol. Its other charges were started only there, and on another site its levels may differ. Of the four sites that O has, only three were calculated.", "Aligned by the mean electrostatic potential, HSE06's valence-band top lies 0.81 eV below r²SCAN's, and its conduction-band bottom 0.21 eV above r²SCAN's, whose gap is 4.80 eV with the supercell's settings. Unless it is said below, a deep level stays put while those edges move, so its depth changes by that edge's shift.", "The level (+2/0) takes more than one electron at once (negative U), and there the charge +1 lies 0.18 eV higher.", "At a charge of +2, one Al atom nearby moves 1.0 Å away from the site, and then has 4 O at 1.73 to 1.96 Å, while one other Al atom moves 0.9 Å away from the site. At a charge of 0, its 2 nearest Al (at first 1.75 Å away) move about 0.25 Å inwards.", "At a charge of 0 the defect can capture a hole from the valence-band top, which frees 3.38 eV. The atoms then move, by 3.4 amu^½ Å in mass-weighted distance, and give 1.51 eV to phonons, so the emission peaks at 1.88 eV. Of that relaxation, 0.42 eV is the correction for the cell's size, mostly for the ions' polarisation beyond it. The motion and its forces are only those within the cell. By the forces that set off that motion, the phonons' mean energy is 66 meV, and so the Huang–Rhys factor is 23. That makes the band 0.74 eV wide at half its height in the cold, and 0.80 eV at 300 K. The two states' parabolas cross 0.58 eV up, which is the classical barrier to capture without light. Any error in HSE06's gap passes into these energies. This capture is at the level (+1/0), 3.38 eV above the valence-band top and 2.45 eV below the conduction-band bottom. That isn't among the levels above, since the state at a charge of +1 misses being stable by 0.18 eV where it comes nearest. In that state, with one unpaired electron and 90% of the atoms' spin on two Al and six O, its 2 nearest Al (at first 1.75 Å away) move about 0.1 Å inwards. Stiff modes rule the phonons' mean energy, so the Huang–Rhys factor is a lower bound. The hole is taken from its band's edge, though by this method it first traps itself in this crystal, by 0.98 eV, which would lower the zero-phonon line by as much. In our tests in GaN, this method's emission peaks were 0.15 to 0.9 eV too low.", "No run was made at a negative charge, since the search stops where PBEsol shows no level of the defect's own for more electrons, so such a state isn't ruled out.", "O₂ is taken as no richer than at 1000 K and 1 bar, and all else is at 0 K. With the Fermi level less than 3.15 eV above the valence-band top its energy is below zero, so it would form until it had pushed the Fermi level back.", "Only the nearest neighbours are listed, so longer bonds may be left out. HSE06 often makes so wide a gap too narrow, by a few tenths of an eV or, in the widest, by over 2 eV, so levels may lie further from one edge or both than is given, and one just inside the true gap may be missed. The edges' error also passes into the formation energies of charged states, and of those with a shallow or localised carrier.", "The remaining notes are on the crystal's structure and ground state.", "The crystal lies 7 meV per atom above another structure of this formula, a measured one (COD 2002284) in space group P2_1."]}, "run_times": {"this_property": ["Our DFT code, r²SCAN single point (42 atoms, 3×3×3 k-mesh): 24 s on 4 vCPUs (AMD EPYC).", "Our DFT code, HSE06 single point (42 atoms, 3×3×3 k-mesh): 2.6 min on 16 vCPUs (AMD EPYC).", "Our DFT code, r²SCAN single point with band energies (42 atoms, 4×4×4 k-mesh, bands at 4 k-points): 15 s on 16 vCPUs (AMD EPYC).", "Our DFT code, r²SCAN DFPT Γ-point phonons, permittivity and Born charges with their ground state (42 atoms, 3×3×3 k-mesh, further k-points of its own for the field's response): 3.4 min on 16 vCPUs (AMD EPYC).", "pydefect, finite-size charge corrections, 10 runs: 2 to 3 s each on 4 vCPUs, summing to 27 s.", "Its runs, timed or not, include those on the perfect crystal, and any on an element, but not those behind its hull of competing phases."]}}